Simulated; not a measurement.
{"formula": "BaSrSi", "space_group": "F-43m", "property": "spin–orbit splittings at the band edges", "method": {"name": "r²SCAN with spin–orbit coupling", "program": "dft", "known_error": "In our tests on 11 semiconductors with no atom heavier than tellurium, r²SCAN's split-off energies were typically 5% under the measured ones (in Carrier and Wei, arXiv:cond-mat/0403409), while its gaps are usually too narrow, and its spin splittings have had only one test against measurement (Sakano et al., arXiv:1205.3005)."}, "notes": ["The bands, and so the gap, were made self-consistent with spin–orbit coupling, with no atom moved."], "caution": "The crystal's structure or ground state is in some doubt; see the notes after the results.", "structure": {"cell": {"a": 7.839}, "sites": [["Ba", "4a", 0, 0, 0], ["Sr", "4b", 0.5, 0.5, 0.5], ["Si", "4c", 0.25, 0.25, 0.25]], "relaxed_in": "r²SCAN", "starting_structure": "a calculated one from the Open Quantum Materials Database"}, "values": {"r²SCAN_gap_without_the_coupling_eV": 0.36, "r²SCAN_gap_with_the_coupling_eV": 0.32, "valence_top_at": "X", "conduction_bottom_at": "X", "valence_spin_splitting_meV": 0, "valence_spin_splitting_coefficient_α_eV_Å": "under 0.05", "conduction_spin_splitting_meV": 0, "conduction_spin_splitting_coefficient_α_eV_Å": "under 0.05"}, "ground_state": {"method": "r²SCAN", "program": "dft", "energy_above_hull_meV_per_atom": 54, "magnetic_order": "none"}, "notes_on_the_results": {"notes": ["Without the coupling, neither edge is a threefold level that lies clear of the other bands, so no split-off energy is given.", "Spins at the valence edge: the band's two branches lie within 1 meV of each other. Near X they have no splitting that is linear in k, or one with a coefficient under 0.05 eV Å. The fit gives about 0.019, which is too small to be resolved here.", "Spins at the conduction edge: the band's two branches lie within 1 meV of each other. Near X they have no splitting that is linear in k, or one with a coefficient under 0.05 eV Å. The fit gives about 0.020, which is too small to be resolved here.", "The remaining notes are on the crystal's structure and ground state.", "The crystal lies 54 meV per atom above another structure of this formula, one built by analogy with a form of BaCaSi, in space group Pnma.", "In r²SCAN, a gap as narrow as this crystal's is often half the real one, or less."]}, "run_times": {"this_property": ["r²SCAN+SOC single point with band energies (3 atoms, 5×5×5 k-mesh, with a search for the band edges over many further k-points): 15 s on 4 vCPUs (Intel Xeon)."]}}